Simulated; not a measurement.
{"formula": "Y4Bi2AsP", "space_group": "P2/m", "property": "Bader charges", "method": {"name": "r²SCAN+rVV10, with Bader's analysis of the density", "program": "our DFT code", "known_error": "In our tests on over 100 crystals, our DFT code's and VASP's mean charges of an element differed by 0.01 e in the median, and by about 0.3 e at most, in perchlorates, where our DFT code's match a calculation with all the electrons."}, "notes": ["A Bader charge is not an oxidation state: in a salt it's usually smaller, and in an alloy it also counts how the atoms share the space.", "Our own script averages the atoms' charges, and gives any maximum of the density on a bond between two like atoms of a non-metal or metalloid to those atoms.", "Electrons between the atoms, as in an electride, count as an atom's unless the density has a maximum there.", "The values leave out spin–orbit coupling."], "structure": {"cell": {"a": 7.303, "b": 4.217, "c": 7.444, "beta": 109.07}, "sites": [["Y", "2m", 0.245, 0, 0.7256], ["Y", "2n", 0.2619, 0.5, 0.2762], ["Bi", "1a", 0, 0, 0], ["Bi", "1e", 0.5, 0.5, 0], ["As", "1f", 0, 0.5, 0.5], ["P", "1g", 0.5, 0, 0.5]], "relaxed_in": "r²SCAN+rVV10", "starting_structure": "a calculated one from the Alexandria database"}, "values": {"mean_charges_e": {"Y": 1.76, "Bi": -1.61, "As": -1.88, "P": -1.94}, "mean_basin_volumes_Å3": {"Y": 16.3, "Bi": 41.7, "As": 34.7, "P": 33.3}}, "ground_state": {"method": "r²SCAN+rVV10", "program": "our DFT code", "energy_above_hull_meV_per_atom": 41, "magnetic_order": "none"}, "run_times": {"this_property": ["Our DFT code, r²SCAN+rVV10 single point with Bader charges (8 atoms, 384 k-points): 15 s on 16 vCPUs (AMD EPYC)."]}}